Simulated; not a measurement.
{"step": "Ir(C2H4)2(acac)* → Ir(C2H4)2* + acac*", "covered_by": "CO*, 14 in the cell, or 7.7 a nm²", "abbreviations": {"acac": "acetylacetonate, C5H7O2"}, "face": "Ir(211)", "about": "Part of a network of reactions for the thermal atomic layer deposition of Ir on itself. The slab was cut from the crystal at rev-vdW-DF2's lattice (a = 3.859 Å), and is 8.5 Å thick, with its lowest 50% of atoms held. It has (111) terraces three atoms wide, between (100) steps. In rev-vdW-DF2's tests of this slab with Cl, CO and an adatom, a finer k-mesh than the energies' moved an energy of adsorption by up to 0.008 eV (0.4%), a wider cell (where the site was the same) by 0.009 eV (0.5%), and more held layers by 0.02 eV (1.2%), where the percentages are of those energies' mean size.", "method": "Plane-wave PAW DFT in our DFT code. rev-vdW-DF2 made the structures and vibrations, from starts that learned potentials proposed, and r²SCAN+rVV10, optB88-vdW and RPBE are single points on those structures. optB88-vdW is close kin to rev-vdW-DF2, so their agreement shows little. RPBE has no dispersion, so it binds large fragments too weakly, to the slab and to each other. A star marks what is adsorbed. Energies are electronic, with no zero-point energy unless they say so. PET-MAD ran with D3 dispersion. The slab is Ir120, with its lowest 60 atoms held, in a cell of 1.82 nm² by 27.5 Å, with a dipole correction. Its k-mesh is 2×2 shifted for structures and 2×2 shifted for energies, which are extrapolated from a Gaussian smearing of 0.2 eV. Each energy had a search for lower electronic states. rev-vdW-DF2's also tested for a magnet, and the other methods have spin only where it found one. In a bond or a structure the slab's atoms are marked (s) and the layer's (l), and z is from the slab's highest atom under the layer alone. Atoms count as bonded within 1.22 times the sum of their covalent radii plus 0.1 Å, and hollows of different stacking aren't told apart. Wavenumbers are with the slab held still, so by the reduced mass the stretch of a bond to one of its atoms is too low, by up to about half where that atom is much the lighter. The layer is held still too, so the stretch of a heavy atom's bond to one of its light atoms can be several times too low. The layer's copies are spectators, and whatever the equation names is added to them. Every structure has that same count, which stay whole on the slab but are arranged anew, and its energy is taken against the layer alone, as its own search arranged it, which needn't be the lowest way. What is added can squeeze the spectators into the rest of a small cell, which can cost more than on a wide face at this coverage. Only a metal atom that is added, bare or in a complex, may bond to spectators, and not if one of its ligands is their like. Any other bond to one counts as another species, and so as another step. Whether such a layer would form, or last at a process's temperature, isn't tested here. Each reactant and product is at its lowest found, in a cell of its own with the whole layer. But Ir(C2H4)2(acac)* was sought by landing the free molecule, so a lower form may lie behind a barrier. A path may pass through such a form, and the values still count from the given one.", "the_layer_alone_in_rev-vdW-DF2": {"copies_by_their_bonds": {"C to 1 Ir": 14}}, "search": "The learned potential PET-MAD began 32 scans, tried tops in 96 further arrangements of the spectators, and refined the lowest. DFT tried 2 of its lowest paths, and a lower one may exist. Moves between sites, of the spectators too, are taken to be faster than the step.", "known_errors": ["Against 15 barriers of small molecules on Ru, Rh, Ir and NiAl, derived from measurements (three are those of functionals that match molecular beams, one of them RPBE), the mean absolute error was 0.41 eV (46% of the mean size) in rev-vdW-DF2, 0.50 (55%) in r²SCAN+rVV10, 0.35 (39%) in optB88-vdW and 0.16 (18%) in RPBE. On average rev-vdW-DF2 put the 7 from the gas 0.56 eV (77%) too low, the 5 splittings on the surface 0.29 eV (31%) too low and the 3 recombinations 0.28 eV (22%) too high. In rev-vdW-DF2, 29 differences between them of over 0.2 eV (0.87 on average) were 58% off, and 86% had the right sign. So rev-vdW-DF2 missed our pass mark (0.2 eV and 25%, with differences under 50% off and 85% right in sign). RPBE met it. Trends between faces are barely tested. No measured case had a halogen, a precursor or a large ligand, or was on Mo or a silicide.", "In all 26 whole reactions that were checked against tabulated enthalpies (of metal halides, carbonyls and RuO₄), all four methods put the way from the gaseous precursor to the film too far uphill, by a mean 1.6 to 1.9 eV a molecule (47% to 57% of the mean size). Their spread doesn't show this error, and how it's shared among the steps is unknown.", "That check is of clean faces. Among spectators only two values were checked, water's binding among O on Ru and CO's barrier to burning among O on Rh (with 0.44 of a layer, against the measured 0.5), and the mean absolute error was 0.18 eV (20% of the mean size) in rev-vdW-DF2, 0.33 (37%) in r²SCAN+rVV10, 0.18 (21%) in optB88-vdW and 0.27 (30%) in RPBE. These are too few for a pass.", "A lower arrangement may exist. A fragment that is no step's reactant has seldom had such a start.", "Of 161 random states and tops on covered faces, a search twice as long from another seed found one lower by over 0.1 eV for 29 (18%), by 1.12 eV at most, and only a higher one for 25. It found one for 1 of the 2 that had none.", "In 14 random cases with no spin in the narrower cells, VASP's r²SCAN+rVV10 gave the saddles' heights over their two ends within 0.008 eV of this program's on average (1.0% of their mean size), and 0.04 eV at worst."], "outcome": "The top is a saddle that was converged on DFT's forces, with a negative curvature along its mode. DFT relaxations from its two sides gave the structures before and after it. Those could stop at 0.05 eV/Å, so either may be a shelf and no true minimum. It's the highest point of a path of several stages, not all of which DFT followed. The reactants are still whole on both sides of this saddle, so it only changes how they're bound. A further search went on from there towards the products, and its top lies 0.12 eV lower in rev-vdW-DF2.", "top_above_the_reactants_eV": {"covered": {"rev-vdW-DF2": 0.4, "r²SCAN+rVV10": 0.33, "optB88-vdW": 0.53, "RPBE": 0.84, "range": "0.51 eV, 97% of their mean size (0.20 eV without RPBE)"}}, "top_above_the_free_molecule_eV": {"covered": {"rev-vdW-DF2": -0.53, "r²SCAN+rVV10": -1.19, "optB88-vdW": -0.62, "RPBE": 3.8, "range": "4.99 eV, 325% of their mean size (0.66 eV without RPBE)", "signs": "differ, but only by RPBE's"}, "clean": {"rev-vdW-DF2": -3.16, "r²SCAN+rVV10": -3.75, "optB88-vdW": -3.17, "RPBE": -0.71}}, "rise_of_the_top_from_the_clean_face_eV": {"rev-vdW-DF2": 2.63, "r²SCAN+rVV10": 2.56, "optB88-vdW": 2.55, "RPBE": 4.51, "range": "1.96 eV, 64% of their mean size (0.08 eV without RPBE)", "signs": "agree"}, "entrance": {"about": "A rough estimate of what it costs to get through the layer. PET-MAD pressed the molecule through the layer onto the slab and lifted it off in several ways, and DFT relaxed only the highest point of the lowest one or two, with the height of its centre held and springs that keep its bonds from stretching far, which can raise it. A point whose layer then moved by over 0.8 Å is passed over, so the easiest way in may be lower. It lay 1.9 Å from the slab. That is no saddle, it includes any rearranging of the layer, and the factor has no entropy. In rev-vdW-DF2 it takes 0.6 eV/Å to hold it there, so it's on a steep slope, and the top lies elsewhere. The layer moved by up to 0.7 Å in that relaxation, so a point further in may lie higher.", "above_the_free_molecule_eV": {"rev-vdW-DF2": 0.21, "r²SCAN+rVV10": -0.26, "optB88-vdW": 0.17, "RPBE": 3.64, "range": "3.90 eV, 364% of their mean size (0.47 eV without RPBE)", "signs": "differ"}, "°C": [200, 300, 400], "log10_Boltzmann_factor": {"rev-vdW-DF2": [-2.3, -1.9, -1.6], "r²SCAN+rVV10": [0.0, 0.0, 0.0], "optB88-vdW": [-1.8, -1.5, -1.3], "RPBE": [-38.8, -32.0, -27.3], "range": [38.8, 32.0, 27.3], "range_without_RPBE": [2.3, 1.9, 1.6]}}, "rates": {"about": "By transition-state theory, at kT/h over the highest in free energy of the top and the two sides, with no tunnelling, diffusion or count of equivalent paths. Where two fragments meet, a constant is per site, and is to be multiplied by both coverages. The adsorbate's atoms vibrate harmonically on a rigid slab, with imaginary modes and those under 50 cm⁻¹ raised to that, which understates the entropy of what is loosely bound. They leave out the layer's own vibrations and the entropy of its arrangements. The products apart have no energy here, so no rise to them is counted.", "°C": [200, 300, 400], "forward": {"rev-vdW-DF2_zero_point_change_to_the_top_eV": -0.02, "rev-vdW-DF2_prefactor_over_the_top_at_300_°C_per_s": "7.6e+12", "log10_rate_constant_per_s": {"rev-vdW-DF2": [8.8, 9.5, 10.1], "r²SCAN+rVV10": [9.6, 10.2, 10.6], "optB88-vdW": [7.4, 8.4, 9.1], "RPBE": [4.0, 5.6, 6.7], "range": [5.6, 4.6, 3.9], "range_without_RPBE": [2.2, 1.8, 1.5]}}, "from_the_gas": {"about": "Of an ideal gas that is trapped at every collision, and then either leaves or takes this step, on 15 sites a nm². It assumes a free way to where the path begins, which may be a ready hole in the layer, so the real chance may be orders of magnitude lower, as by the entrance's factor.", "collisions_per_site_and_s_at_10_Pa": [4300.0, 3900.0, 3600.0], "log10_chance_per_collision_if_the_way_in_is_free": {"rev-vdW-DF2": [-2.4, -3.2, -3.7], "r²SCAN+rVV10": [0.0, 0.0, 0.0], "optB88-vdW": [-1.4, -2.4, -3.0], "RPBE": [-48.4, -41.2, -36.1], "range": [48.4, 41.2, 36.1], "range_without_RPBE": [2.4, 3.2, 3.7]}}}, "in_rev-vdW-DF2": {"apart": {"Ir(C2H4)2(acac)*": "Ir to 2 Ir; C to 1 Ir"}, "along_the_path": {"before": {"eV_against_the_top_on_the_structures_mesh": -0.11, "parting_Ir1–O19_Å": 2.16, "bonded": "Ir to 2 Ir; C to 1 Ir (×2); O to 1 Ir"}, "top": {"eV_against_the_top_on_the_structures_mesh": 0.0, "parting_Ir1–O19_Å": 2.19, "bonded": "Ir to 3 Ir; C to 1 Ir; O to 1 Ir"}, "after": {"eV_against_the_top_on_the_structures_mesh": -0.18, "parting_Ir1–O19_Å": 2.21, "bonded": "Ir to 3 Ir; C to 1 Ir; O to 1 Ir"}}, "at_the_top": {"bonds_to_the_slab_Å": {"Ir1–Ir(s)": [2.71, 2.72, 2.98], "C20–Ir(s)": [2.21], "O27–Ir(s)": [2.07]}, "own_bonds_Å": {"Ir1–C2": 2.16, "Ir1–C5": 2.13, "C2–C5": 1.42, "Ir1–C8": 2.15, "Ir1–C11": 2.12, "C8–C11": 1.43, "C14–C18": 1.5, "Ir1–O19": 2.19, "C18–O19": 1.26, "C18–C20": 1.47, "C20–C22": 1.44, "C22–C23": 1.49, "C22–O27": 1.31}, "bader_charge_e": 0.35, "bader_charges_e": {"Ir1": 0.58, "C2": -0.07, "C5": -0.07, "C8": -0.08, "C11": -0.08, "C14": 0.0, "C18": 0.83, "O19": -1.09, "C20": -0.12, "C22": 0.65, "C23": 0.01, "O27": -1.03}, "work_function_eV": {"the_layer_alone": 6.36, "with_it": 5.31}, "wavenumbers_cm-1": "77i 48 61 72 91 96 110 125 128 145 161 163 185 189 207 241 250 269 292 317 394 417 424 432 481 489 509 558 585 644 780 791 820 829 835 881 890 900 940 968 983 983 997 1000 1006 1009 1021 1165 1169 1195 1195 1201 1213 1306 1332 1350 1386 1399 1415 1417 1417 1422 1428 1464 1475 1507 2919 2940 3007 3012 3026 3038 3041 3050 3051 3067 3098 3107 3108 3131 3136", "to_the_nearest_spectators_Å": ["H25–O(l) 2.24", "H7–O(l) 2.27", "H26–O(l) 2.36"], "structure_Å": "Ir1 0.00 0.00 1.99; C2 -1.37 -0.98 3.35; H3 -0.86 -1.45 4.20; H4 -2.17 -0.28 3.60; C5 -1.36 -1.64 2.10; H6 -2.20 -1.50 1.41; H7 -0.84 -2.59 2.00; C8 1.09 0.06 3.84; H9 0.51 -0.07 4.75; H10 1.75 0.94 3.85; C11 1.50 -1.06 3.05; H12 2.50 -1.04 2.61; H13 1.16 -2.05 3.34; C14 -2.82 3.50 2.35; H15 -3.60 3.07 1.71; H16 -3.12 3.35 3.40; H17 -2.74 4.58 2.15; C18 -1.52 2.78 2.12; O19 -1.56 1.53 2.16; C20 -0.31 3.61 2.03; H21 -0.49 4.56 2.54; C22 1.00 3.08 2.34; C23 1.79 3.67 3.45; H24 1.27 3.41 4.39; H25 2.81 3.27 3.48; H26 1.81 4.77 3.41; O27 1.44 1.94 1.86; Ir(s) -0.98 -0.29 -0.81; Ir(s) 0.91 1.48 -0.09; Ir(s) 1.38 -1.18 -0.04; Ir(s) 0.29 4.11 -0.03; O(l) 4.68 3.65 2.31; O(l) -2.19 -4.38 1.59; O(l) 3.25 6.08 2.07"}}, "notes": ["The two faces' tops are bound in unlike ways, so their difference includes a change of path.", "Where a top lies below the reactants or the products, the barrier is only the rise to the higher of those.", "In RPBE the reactant lies above the free molecule at this structure, so barriers and rates from that state mean little there."], "doubts": ["Some of these results are doubtful; see the notes after them."], "notes_on_the_results": {"doubts": ["On PET-MAD 16 of 112 starts of Ir(C2H4)2(acac)* on the clean face broke up, so it may split as it lands. Its state is only the lowest that stayed whole."]}, "run_times": ["a search for a fragment's layers with the learned potential PET-MAD (196 atoms): 5,091 s on 16 vCPUs (AMD EPYC).", "anneals by molecular dynamics, and relaxations with a learned potential, and not DFT (148 atoms): 40 s on one shared H100.", "relaxations with a learned potential, and not DFT (148 atoms): 1 s on one shared H100.", "rev-vdW-DF2 relaxation of a slab in our DFT code, 4 runs (148 atoms): 504 to 1,521 s each on 16 vCPUs (AMD EPYC, Intel Xeon).", "rev-vdW-DF2 single point on a slab in our DFT code, with a search for lower electronic states, 4 runs (148 to 175 atoms): 121 to 792 s each on 16 vCPUs (AMD EPYC, Intel Xeon).", "a search for a fragment's poses with the learned potential PET-MAD (147 atoms): 2,318 s on 16 vCPUs (AMD EPYC).", "a search for a step's saddles with the learned potential PET-MAD, 3 runs (147 to 175 atoms): 3,870 to 6,092 s each on 16 vCPUs (AMD EPYC, Intel Xeon).", "a search for a fragment's poses among spectators with the learned potential PET-MAD (175 atoms): 2,442 s on 16 vCPUs (AMD EPYC).", "rev-vdW-DF2 search for a saddle and its ends in our DFT code, with the learned potential PET-MAD choosing the steps, 2 runs (175 atoms): 3,061 to 5,067 s each on 16 vCPUs (AMD EPYC, Intel Xeon).", "r²SCAN+rVV10 single point on a slab in our DFT code, with a search for lower electronic states, 2 runs (148 to 175 atoms): 468 to 936 s each on 16 vCPUs (Intel Xeon).", "optB88-vdW single point on a slab in our DFT code, with a search for lower electronic states, 2 runs (148 to 175 atoms): 105 to 416 s each on 16 vCPUs (AMD EPYC, Intel Xeon).", "RPBE single point on a slab in our DFT code, with a search for lower electronic states, 2 runs (148 to 175 atoms): 102 to 254 s each on 16 vCPUs (Intel Xeon).", "rev-vdW-DF2 force constants of an adsorbate by finite differences in our DFT code, 5 runs (175 atoms): 2,218 to 3,879 s each on 16 vCPUs (Intel Xeon)."]}